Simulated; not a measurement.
{"formula": "RhAl", "space_group": "Pm-3m", "property": "lattice thermal conductivity", "of": {"temperature_K": 300}, "method": {"name": "the phonons' Boltzmann equation with three-phonon, four-phonon and isotope scattering but none by electrons, and wave-like tunnelling between branches, on forces from r²SCAN", "program": "The DFT code, phono3py 4.13 and FourPhonon 1.3, with our own scripts for the force constants", "known_error": "In our test on six metals, against the lattice's part in published calculations that have the electrons' scattering, three came within 15% and three were about 2 to 4 times too high, and four carbides and nitrides that we checked for their high values were 4 to 9 times too high."}, "notes": ["The conductivity is a mean over directions, for the perfect lattice as it is at 0 K, whether or not that survives to this temperature.", "The force constants were fitted to the forces in 72 randomly displaced supercells, without the long-range forces of Born charges, which need a gap.", "In r²SCAN the crystal has no gap, or one of under 0.1 eV. Heat that electrons carry, which is most of a good metal's, is left out, and so is their scattering of phonons. In our test, InAs, InSb and black phosphorus, whose calculated gaps are under 0.1 eV, came within 13% of their measured conductivities. Cu, TiC and θ-TaN came within 15% of the lattice's part in published calculations that have that scattering, but W was 4 times as high. Al was about 2 to 3.5 times as high as published even without it.", "The strongest bonds set the cubic forces' share, which says little of a loosely held atom.", "The carriers' medians are weighted by the heat that each mode carries, and that of the free path needn't be the product of the other two. These medians follow whichever modes still carry the heat, so more scattering can raise them.", "Branches are counted from the lowest at each wavevector.", "The phonons' mesh has 9,261 wavevectors, and a listed mode's share of the heat is that of all its equivalent wavevectors together. The modes nearest Γ also stand for the longer waves that the mesh misses, so their shares, and those of the lowest frequencies, depend on the mesh.", "The grains' walls are taken to scatter every phonon.", "The heat capacity and the diffusivity too are the vibrations' alone.", "The supercells' electrons are smeared by 0.2 eV, which weakens any anomaly that comes from the Fermi surface.", "Wavevectors q are in the reciprocal axes of the conventional cell."], "structure": {"cell": {"a": 2.978}, "sites": [["Rh", "1a", 0, 0, 0], ["Al", "1b", 0.5, 0.5, 0.5]], "relaxed_in": "r²SCAN", "starting_structure": "a calculated one from the Materials Project"}, "values": {"conductivity_W_per_m_K": 23, "isotopically_pure_conductivity_W_per_m_K": 23, "conductivity_in_100_nm_grains_W_per_m_K": 15, "lattice_thermal_diffusivity_mm2_per_s": 8.3, "isochoric_heat_capacity_MJ_per_m3_K": 2.79, "heat_carriers": {"median_free_path_nm": 50, "median_speed_km_per_s": 3.1, "median_lifetime_ps": 15, "percent_of_heat_capacity_that_carries_half_the_heat": 3.4}, "frequency_below_which_heat_is_carried_cm-1": {"50%": 109, "90%": 192}, "percent_of_heat_by_frequency_cm-1": {"0 to 50": 17, "50 to 100": 25, "100 to 150": 32, "150 to 200": 18, "200 to 250": 1, "250 to 300": 3, "over 300": 5}, "percent_of_heat_by_branch": {"1": 28, "2": 28, "3": 36, "4": 2, "5": 2, "6": 3}, "modes_that_carry_the_most_heat": [{"branch": 3, "at": "q = (1/21, 0, 0)", "equivalent_wavevectors": 6, "frequency_cm-1": 35, "speed_km_per_s": 6.4, "lifetime_ps": 180, "percent_of_heat": 5.8}, {"branch": 3, "at": "q = (1/21, 1/21, 0)", "equivalent_wavevectors": 12, "frequency_cm-1": 50, "speed_km_per_s": 6.3, "lifetime_ps": 38, "percent_of_heat": 2.2}, {"branch": 1, "at": "q = (1/21, 1/21, 0)", "equivalent_wavevectors": 12, "frequency_cm-1": 26, "speed_km_per_s": 3.5, "lifetime_ps": 120, "percent_of_heat": 1.8}, {"branch": 3, "at": "q = (2/21, 1/21, 0)", "equivalent_wavevectors": 24, "frequency_cm-1": 76, "speed_km_per_s": 5.9, "lifetime_ps": 22, "percent_of_heat": 1.8}, {"branch": 3, "at": "q = (1/7, 1/21, 0)", "equivalent_wavevectors": 24, "frequency_cm-1": 105, "speed_km_per_s": 5.5, "lifetime_ps": 27, "percent_of_heat": 1.7}, {"branch": 3, "at": "q = (1/7, 2/21, 1/21)", "equivalent_wavevectors": 48, "frequency_cm-1": 119, "speed_km_per_s": 4.8, "lifetime_ps": 16, "percent_of_heat": 1.4}, {"branch": 3, "at": "q = (1/7, 1/21, 1/21)", "equivalent_wavevectors": 24, "frequency_cm-1": 109, "speed_km_per_s": 5.3, "lifetime_ps": 24, "percent_of_heat": 1.4}, {"branch": 3, "at": "q = (2/21, 1/21, 1/21)", "equivalent_wavevectors": 24, "frequency_cm-1": 83, "speed_km_per_s": 5.7, "lifetime_ps": 19, "percent_of_heat": 1.3}], "heat_capacity_weighted_anharmonic_linewidth_percent_of_frequency": 0.73, "cubic_forces_at_classical_thermal_displacements_percent_of_harmonic": 14, "four_phonon_percent_of_heat_carrying_phonons_scattering": 5, "tunnelling_percent_of_conductivity": 0}, "ground_state": {"method": "r²SCAN", "program": "dft", "energy_above_hull_meV_per_atom": 0, "magnetic_order": "none"}, "notes_on_the_results": {"notes": ["The conductivity would be 7% higher without four-phonon scattering, and 6% lower in the relaxation-time approximation.", "Our own correction for the longest sound waves, which phono3py's mesh samples poorly, gives 6% of the conductivity.", "A separate calculation of its harmonic spectrum, by frozen waves, found no imaginary mode at its own wavevectors."]}, "run_times": {"this_property": ["Drawing of randomly displaced supercells: 1 s on 4 vCPUs (AMD EPYC).", "r²SCAN single point, 72 runs: from 5 s (20 atoms, 60 k-points) to 52 s (30 atoms, 120 k-points) on 16 vCPUs, summing to 18 min.", "r²SCAN single point, 4 runs (72 k-points): from 12 s (16 atoms) to 16 s (18 atoms) on 4 vCPUs (AMD EPYC), summing to 54 s.", "phono3py and FourPhonon, phonon Boltzmann transport with three-phonon scattering and randomly sampled four-phonon processes, after a fit of force constants to given forces (2 atoms, 9,261 three-phonon q-points): 2.6 min on 16 vCPUs (Intel Xeon).", "Together these used 5.7 vCPU-hours."]}}